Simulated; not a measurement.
{"material": "Two layers of MoSe₂, parallel, with added electrons or holes", "series": ["Two layers of MoSe₂, parallel: the density of added electrons changes"], "method": "Plane-wave PAW DFT in VASP, for free-standing layers, in r²SCAN+rVV10, rev-vdW-DF2, rev-vdW-DF2 with spin–orbit coupling and LDA at 380 eV and 27×27 k-points. Each method's structures were relaxed with no field or carriers, and their atoms are held, so only the electrons respond. Electrons are added, or for a negative density taken away, with Fermi–Dirac fillings at 300 K and a truncated Coulomb interaction. So their field is the same on both sides, as between two distant, equal gates. A point is null where that field would pull the electrons out into the vacuum. Energies are the electrons' free energies. There is no magnetism, and spin–orbit coupling only where it's named, though it can decide which valleys the carriers fill. VASP's BRMIX warning comes at the first mixing, since the runs start from neutral atoms. Each layer's type of structure is assumed, and it may never have been made in that form. The FFT grids are set by hand, so that compared runs share them, and VASP warns wherever one is under its accurate size.", "definitions": "A stacking's letters are its planes' sites from the bottom, with capitals for the anions and a space between layers. Two layers are parallel if the sites run the same way from the first plane of each to its second. In the eclipsed stacking the facing anions lie over each other, and the hollow ones are a third and two thirds of the cell's long diagonal from it. The bridge lies midway between the hollows. The second hollow is the first's mirror image, with the opposite steps. The potential's step is the electrostatic potential in the vacuum above less that below, and so is positive where the dipole points up. With carriers, each side's sloping potential is carried on to the plane midway between the outermost atoms. Each list runs over the stated points.", "known_errors": ["Against measurements, r²SCAN+rVV10's mean absolute error, as a share of their mean, is 38% for the steps of MoS₂'s and WSe₂'s bilayers with up to 5×10¹² carriers/cm² (Deb et al., arXiv:2206.12215; 9 values, mostly too high; 82% in changes between like cases, with 8 of 13 the right way; mark missed). The marks are our own, and were set beforehand. In rev-vdW-DF2 with spin–orbit coupling the error is 52%, with 13 of those changes the right way. Those devices had one gate, where this calculation has two, and their authors warn that the probe underestimates the step under a gate.", "With the atoms held, the lattice's own response is missing."], "added_electrons_1e13_per_cm2": [-3, -1, -0.3, 0, 0.3, 1, 3], "first hollow (AbA BcB)": {"potential's_step_mV": {"r²SCAN+rVV10": [-34.0, -43.0, -46.8, -48.5, -40.0, -28.7, -15.7], "LDA": [-59.2, -66.1, -68.7, -69.9, -66.2, -58.3, -40.2]}, "carriers'_share_on_each_layer_from_the_bottom": {"r²SCAN+rVV10": [[0.47, 0.53], [0.47, 0.53], [0.47, 0.53], null, [0.66, 0.34], [0.61, 0.39], [0.56, 0.44]], "LDA": [[0.47, 0.53], [0.47, 0.53], [0.47, 0.53], null, [0.59, 0.41], [0.58, 0.42], [0.57, 0.43]]}, "Fermi_level_over_the_carriers'_band_edge_meV": {"r²SCAN+rVV10": [-51.0, 1.0, 39.0, null, -64.0, -37.0, -14.0], "LDA": [-47.0, 4.0, 41.0, null, -68.0, -35.0, 0.0]}}, "energies_meV_per_cell": {"the bridge over the first hollow (AbA BcB)": {"r²SCAN+rVV10": [16.21, 15.57, 15.27, 15.14, 15.15, 15.17, 15.05], "LDA": [22.64, 21.26, 20.69, 20.43, 20.45, 20.46, 20.33]}}, "r²SCAN+rVV10_structure_of_the_first_hollow": {"cell_A": [[2.8598, -1.6511, 0.0], [2.8598, 1.6511, 0.0], [0.0, 0.0, 24.0]], "fractional_positions": {"Se": "0.0000 0.0000 0.2937; 0.0000 0.0000 0.4322; 0.3333 0.3333 0.5679; 0.3333 0.3333 0.7063", "Mo": "0.3333 0.3333 0.3629; 0.6667 0.6667 0.6371"}}, "run_times": ["r²SCAN+rVV10 relaxation in VASP, 2 runs (3 atoms): 43 to 107 s each on 8 vCPUs (AMD EPYC).", "r²SCAN+rVV10 relaxation in VASP (6 atoms): 123 s on 16 vCPUs (AMD EPYC).", "r²SCAN+rVV10 relaxation in VASP (6 atoms): 122 s on 32 vCPUs (AMD EPYC).", "r²SCAN+rVV10 single point with carriers in VASP, 14 runs (6 atoms): 91 to 305 s each on 32 vCPUs (AMD EPYC, Intel Xeon).", "rev-vdW-DF2 relaxation in VASP, 2 runs (3 to 6 atoms): 89 to 182 s each on 8 vCPUs (AMD EPYC).", "rev-vdW-DF2 relaxation in VASP (6 atoms): 121 s on 16 vCPUs (Intel Xeon).", "rev-vdW-DF2 single point with carriers in VASP, 7 runs (6 atoms): 72 to 141 s each on 16 vCPUs (AMD EPYC, Intel Xeon).", "rev-vdW-DF2 single point with carriers in VASP, 7 runs (6 atoms): 63 to 157 s each on 32 vCPUs (AMD EPYC, Intel Xeon).", "rev-vdW-DF2 single point with carriers and spin–orbit coupling in VASP, 14 runs (6 atoms): 219 to 1,348 s each on 32 vCPUs (AMD EPYC, Intel Xeon).", "LDA relaxation in VASP, 2 runs (3 to 6 atoms): 33 to 78 s each on 8 vCPUs (AMD EPYC).", "LDA relaxation in VASP (6 atoms): 139 s on 16 vCPUs (AMD EPYC).", "LDA single point with carriers in VASP, 7 runs (6 atoms): 51 to 91 s each on 16 vCPUs (AMD EPYC, Intel Xeon).", "LDA single point with carriers in VASP, 7 runs (6 atoms): 69 to 135 s each on 32 vCPUs (AMD EPYC, Intel Xeon)."]}